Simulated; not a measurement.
{"formula": "Ta2O5", "space_group": "Pbam", "property": "Seebeck coefficient against doping and temperature", "of": {"carriers": "electrons"}, "method": {"name": "Boltzmann equation at a constant relaxation time, on HSE06's bands with spin–orbit coupling, as our own script fitted them to its levels and r²SCAN's", "program": "The DFT code and BoltzTraP2 26.3.1", "known_error": "In our only tests with gaps over 1 eV in r²SCAN, on three oxides and TiCoSb, whose gaps reach 2.2 eV, it fell short of all 14 measured coefficients, typically by a third. Our checks add no k-points between the lines that a note describes, so a value can occasionally be off by several times what they show, above all where many bands cross near an edge, as in a supercell."}, "notes": ["Each mass is that of one parabolic band with as many electrons and the same conductivity or Seebeck coefficient.", "The values without an axis are for grains of all orientations side by side.", "While one sign of carrier conducts, the coefficient depends on how the relaxation time changes with energy, and not on its length. The second set of values has scattering in proportion to the density of states, which in doped crystals missed measurements by more, nearly always falling short, and sometimes had the wrong sign.", "Doping only moves the Fermi level in the static crystal's bands, which is crude at 10²¹ per cm³. Phonon drag and polarons are left out, and whether the crystal can be so doped or so heated isn't calculated.", "The remaining notes are on the crystal's structure and ground state.", "In a wide-gap oxide of Ti, V, Nb, Ta, Mo or W, the gap in r²SCAN is typically 0 to 15% below the measured edge of absorption, by our tests."], "caution": "The crystal's structure or ground state is in some doubt; see the notes after the results.", "values": {"net_doping_per_cm3": [1e+18, 1e+19, 1e+20, 1e+21], "seebeck_coefficient_microvolt_per_K": {"300 K": [-506, -310, -135, -50], "600 K": [-612, -414, -227, -92], "900 K": [-679, -481, -288, -126]}, "seebeck_coefficient_with_scattering_by_density_of_states_microvolt_per_K": {"300 K": [-459, -264, -91, -14], "600 K": [-541, -343, -154, -24], "900 K": [-596, -398, -205, -51]}, "seebeck_coefficient_by_axis_microvolt_per_K": {"a": {"300 K": [-506, -311, -135, -48], "600 K": [-610, -412, -225, -88], "900 K": [-675, -477, -284, -121]}, "b": {"300 K": [-506, -310, -135, -47], "600 K": [-609, -412, -224, -81], "900 K": [-669, -471, -277, -106]}, "c": {"300 K": [-508, -312, -137, -88], "600 K": [-651, -455, -275, -175], "900 K": [-768, -570, -380, -218]}}, "conductivity_over_relaxation_time_1e18_per_ohm_m_s": {"300 K": [0.038, 0.38, 3.7, 29], "600 K": [0.035, 0.35, 3.4, 27], "900 K": [0.03, 0.3, 3.0, 24]}, "conductivity_over_relaxation_time_by_axis_1e18_per_ohm_m_s": {"a": {"300 K": [0.046, 0.46, 4.5, 34], "600 K": [0.042, 0.42, 4.1, 32], "900 K": [0.036, 0.36, 3.5, 28]}, "b": {"300 K": [0.062, 0.62, 6.0, 47], "600 K": [0.057, 0.57, 5.5, 42], "900 K": [0.048, 0.48, 4.7, 36]}, "c": {"300 K": [0.0056, 0.056, 0.55, 6.0], "600 K": [0.0058, 0.058, 0.58, 7.4], "900 K": [0.0069, 0.069, 0.7, 8.8]}}, "fermi_level_above_the_conduction_band_bottom_eV": {"300 K": [-0.09, -0.03, 0.06, 0.25], "600 K": [-0.23, -0.11, 0.02, 0.23], "900 K": [-0.41, -0.23, -0.04, 0.2]}, "conductivity_mass_in_electron_masses": {"300 K": [0.75, 0.75, 0.76, 0.96], "600 K": [0.81, 0.81, 0.83, 1.0], "900 K": [0.92, 0.93, 0.95, 1.2]}, "seebeck_mass_in_electron_masses": {"300 K": [1.1, 1.1, 1.1, 1.7], "600 K": [1.2, 1.3, 1.3, 1.6], "900 K": [1.4, 1.4, 1.4, 1.6]}, "highest_power_factor_over_relaxation_time_1e10_W_per_m_K2_s": {"300 K": 8.0, "600 K": 24, "900 K": 39}, "doping_at_that_power_factor_per_cm3": {"300 K": 7e+20, "600 K": 6e+20, "900 K": 7e+20}, "seebeck_coefficient_at_that_power_factor_microvolt_per_K": {"300 K": -62, "600 K": -116, "900 K": -147}, "with_a_coefficient_of_at_least_100_microvolt_per_K": {"highest_power_factor_over_relaxation_time_1e10_W_per_m_K2_s": {"300 K": 6.8}, "doping_at_that_power_factor_per_cm3": {"300 K": 2e+20}, "seebeck_coefficient_at_that_power_factor_microvolt_per_K": {"300 K": -103}}, "gap_of_these_bands_eV": 4.56}, "structure": {"cell": {"a": 5.604, "b": 12.122, "c": 3.564}, "sites": [["Ta", "4g", 0.1473, 0.1424, 0], ["O", "2a", 0, 0, 0], ["O", "4g", 0.1173, 0.7718, 0], ["O", "4h", 0.2363, 0.6179, 0.5]], "relaxed_in": "r²SCAN", "starting_structure": "a calculated one from the Alexandria database"}, "ground_state": {"method": "r²SCAN", "program": "dft", "energy_above_hull_meV_per_atom": 114, "magnetic_order": "none"}, "notes_on_the_results": {"notes": ["The bands are r²SCAN's, corrected by a fit to HSE06's own levels at 38 k-points. Near the edges the fit misses a point that is left out of it by about 2 meV, on average.", "The bands have a gap of 4.56 eV, against a gap of 3.52 eV in r²SCAN with spin–orbit coupling.", "The sums count the calculated bands' states within 1.2 eV of the band edges, with BoltzTraP2's limit on the Fermi function's argument (fd._FD_XMAX) set to 60. For the second set, our script finds the mean squared velocity at each energy in bins of 0.005 meV, on up to eight randomly shifted k-meshes.", "BoltzTraP2 interpolated the bands from 855 k-points that symmetry leaves distinct, and misses further points near the edges by about 1 meV. The crystal's lattice planes lie up to 12.1 Å apart, so each k-point near a band edge was put on a line of 16 across the zone, at right angles to those planes. As a check, the sums were repeated with lines of half as many, and with a Fourier series that is smoother from one line to the next, each time with other random shifts. That changes the given tables of Seebeck coefficients and conductivities by 1% or less, with a coefficient's size taken as at least 86 μV/K and at most 500.", "The highest power factor is sought among the dopings of 10¹⁷ to 10²¹ per cm³ that give the coefficient the carriers' own sign, and leave the Fermi level within 0.5 eV of the gap. At 300 K its coefficient is under 100 μV/K in size, so the carriers' own conduction of heat would leave a poor thermoelectric.", "The remaining notes are on the crystal's structure and ground state.", "The crystal lies 114 meV per atom above another structure of this formula, one built by analogy with a form of Nb₂O₅, in space group C2/c.", "Another structure of this formula, one from the Materials Project in space group C2/m, lies 101 meV per atom below the crystal."]}, "run_times": {"this_property": ["r²SCAN+SOC single point with band energies, 5 runs (14 atoms, 48 k-points): from 11 s (bands at 8 k-points) to 72 s (bands at 111 k-points) on 16 vCPUs (Intel Xeon), summing to 2.6 min.", "Gaussian-process model of a hybrid's correction to the bands, 3 runs: 1 to 2 s each on 4 vCPUs (AMD EPYC), summing to 4 s.", "HSE06+SOC single point with band energies, 2 runs (14 atoms, 18 k-points, light settings): 2.1 min (bands at 18 k-points) and 2.6 min (bands at 12 k-points) on 16 vCPUs (Intel Xeon).", "r²SCAN+SOC single point with band energies, 6 runs (14 atoms, 48 k-points): from 48 s (bands at 113 k-points) to 3.1 min (bands at 112 k-points) on 16 vCPUs (Intel Xeon), summing to 7.5 min.", "BoltzTraP2, band interpolation and Boltzmann transport, 3 runs (14 atoms, 12 bands): from 26 s (457 irreducible k-points) to 32 s (855 irreducible k-points) on 4 vCPUs (AMD EPYC), summing to 87 s.", "Together these used 4.1 vCPU-hours."]}}